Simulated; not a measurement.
{"formula": "VFe4Ni3", "space_group": "Immm", "property": "optical response and colour of a metal", "method": {"name": "r²SCAN", "program": "dft", "known_error": "In our tests on 21 metals, its reflectance near 633 nm missed the measured one by 4 percentage points in the median, but by 19 to 28 in copper, TiN and AuAl₂, and in an earlier test by 38 in VN."}, "notes": ["The spectrum is that of independent particles, without local fields or spin–orbit coupling. The free electrons' damping isn't calculated, but taken as 0.1 eV. The transitions between bands are smeared by 0.1 eV, and their lifetimes, which would smooth peaks and dips, are left out.", "A reflectance is a flat surface's at normal incidence, and the colour is that of its mirror reflection in daylight. They and ε are means over polarisations. The film is free-standing and has that mean ε, and the sunlight is AM1.5G. The sphere is far smaller than the wavelength, and a value for a range is a mean over photon energy.", "These are the figures of the magnetic order that is given, and can change much with that order. The plasma energy and colour can be far off if the moments are false.", "The lowest plasmon is taken as the first energy at which ε₁ rises through zero with an ε₂ under 2, or under 5 if that zero is sharp. The strongest peak of energy loss can lie far higher. Over 8 eV ε₁ often grazes zero, so the plasmon can be many eV wide, and another zero could have counted. Its energy hasn't been tested against measurement.", "The remaining notes are on the crystal's structure and ground state.", "r²SCAN puts the magnetic metals Cr, Fe and Co too low in energy beside many of their compounds, so one that has been made can seem unstable, most of all where that element is among its competing phases.", "r²SCAN can give a metal moments that are too large, or that the real one lacks, and can choose the wrong order."], "structure": {"cell": {"a": 3.401, "b": 3.622, "c": 15.013}, "sites": [["V", "2a", 0, 0, 0], ["Fe", "4i", 0, 0, 0.2505], ["Fe", "4j", 0.5, 0, 0.1214], ["Ni", "2c", 0.5, 0.5, 0], ["Ni", "4j", 0.5, 0, 0.3781]], "relaxed_in": "r²SCAN", "starting_structure": "a calculated one from the Alexandria database"}, "values": {"unscreened_plasma_energy_of_free_electrons_eV": 4.15, "least_unscreened_plasma_energy_over_polarisations_eV": 3.08, "polarisation_of_plasmon_and_onset": "along a", "lowest_plasmon_eV": 12.97, "interband_onset_eV": null, "reflectance_percent": {"450 nm": 63, "550 nm": 66, "633 nm": 66, "650 nm": 66}, "permittivity_at_633_nm": {"ε1": -4.9, "ε2": 41}, "interband_ε2": {"0.5 eV": 58, "0.75 eV": 53, "1 eV": 39, "1.25 eV": 35, "1.5 eV": 38, "2 eV": 39, "3 eV": 19, "5 eV": 6.4}, "plasmonic_quality_−ε1/ε2_at_633_nm": 0.12, "colour_CIELAB": {"L*": 85, "a*": 0, "b*": 2, "C*": 2}, "sunlight_absorbed_by_an_opaque_piece_percent": 36, "daylight_through_a_10_nm_film_percent": 13, "width_of_hyperbolic_range_eV": 0.0, "absorption_of_a_small_sphere_in_water_um2_per_um3": {"400 to 700 nm": 10, "700 to 1350 nm": 3.4}, "mean_interband_ε2_from_800_to_2500_nm": 44}, "ground_state": {"method": "r²SCAN", "program": "dft", "energy_above_hull_meV_per_atom": 46, "magnetic_order": "ferrimagnetic"}, "notes_on_the_results": {"notes": ["The free electrons' plasma energy is 4.15 eV (4.6 along a, 4.6 along b and 3.1 along c). The plasmon is given for light polarised along a, where the crystal conducts best. That polarisation's ε₁ first rises through zero at 1.04 eV, but with an ε₂ of 37 that is too damped to count as a plasmon. The lowest zero that is sharp, or has little loss, is the plasmon at 12.97 eV.", "Up to 8 eV, the mean ε₂ of the transitions between bands has a local peak of 43 at 1.8 eV. For light polarised along a, the ε₂ of the transitions between bands is already over 1 at 0.3 eV, the lowest energy that is looked at, so no onset is given. A clear window, in which it stays under 1 just above the plasmon, is looked for only where the plasmon lies under 5 eV.", "At 633 nm, depending on the polarisation, it reflects 64% along a, 65% along b and 70% along c, a contrast of 6 points.", "The absorption of a small sphere of it in water has no strong, clear peak between 0.5 and 5 eV, but rises to 81 μm² per μm³ by 5 eV. The sphere's plasmon needs ε₁ near −3.5 and a small ε₂.", "From 0.34 eV to 1.04 eV, ε₁ is negative for one polarisation and positive for another. But to count as hyperbolic it has to be larger in size than ε₂ in both, and no such range is 0.05 eV wide. Within that stretch it comes nearest at 0.60 eV, where ε is −28 + 59i along a, −26 + 52i along b and 30 + 75i along c."]}, "run_times": {"this_property": ["r²SCAN single point with independent-particle optics (8 atoms, 1,125 k-points, 143 bands, k·p interpolation between the k-points, spin-polarised): 2.0 min on 16 vCPUs (AMD EPYC)."]}}